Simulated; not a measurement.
{"material": "amorphous SiO₂/largely crystalline HfO₂ with an oxide layer of 50% Dy and 50% W", "family": "dipole layers between amorphous silica and largely crystalline hafnia", "design": {"dopant": "Dy", "codopant": "W", "share": 50}, "added_cations_1e14_per_cm2": {"Dy": 3.63, "W": 3.63}, "method": "Learned potentials made this structure. NEP89 quenched the two films, and PET-MAD relaxed them, and then, with every mass set to 25 u, melted the middle of the stack at 5000 K, held it at 3200 K for 4.5 ps, cooled it to 1400 K in 9 ps and then to 100 K, and relaxed it. r²SCAN in our DFT code at 500 eV (PAW, Γ point, dipole correction) then relaxed it for up to 12 steps, towards 0.12 eV/Å. Atoms tagged 0 stayed where the potentials put them, and those tagged 2 moved as one body. The undoped stacks' and crystalline oxides' values were calculated beforehand in our DFT code, with the same PAW files. A threshold shift is the vacuum step of a blank, which is the same stack with a layer of HfO₂, less this stack's. The learned potential is poor for open 4f shells, so it melted Y in place of Dy, and only the DFT relaxation tells the two apart. There Dy is trivalent, with its 4f electrons held in the core, so their levels are left out of the gap.", "check_against_measurements": "This method missed its check: for six elements, differences between mean shifts were 0.32 V off, where 0.25 was allowed and predicting no change gives 0.44. That supports a large change's direction, and not its size. The other quantities are unchecked. Measured with Dy alone, in other stacks: about −0.25 V from a 1 nm cap, of which an unknown share reached the interface (Van Elshocht et al., Journal of Vacuum Science and Technology B 27, 209, 2009). No measured shift was compared for W.", "limits": "There is no silicon channel, gate metal or fixed charge, and the layer was put at the interface by hand. The potentials have no explicit long-range electrostatics. PET-MAD's energies favour large dipoles more than r²SCAN's do, so it probably exaggerates differences between layers. The slab's free faces can set its gap. The melt's height is fixed by an assumed volume for each oxide, which the added thickness mostly repeats.", "note": "This is one small glass. Its step scatters from glass to glass by 0.6 to 1.2 V, depending on the layer, so only the mean of many is a prediction. A state's shares are as our DFT code divides it among the atoms, and another division would give other shares.", "caution": "Some of these results are doubtful; see the notes after them.", "zero_of_the_shifts": "The blank only adds HfO₂ to HfO₂, which should shift nothing, yet its vacuum step lies 0.26 ± 0.05 V from that of the stack with no layer, for an unknown cause. So the zero of these shifts is unsure by about that much, and those from the blank were mostly more negative than the measured ones.", "threshold_shift_of_all_cells_V": {"mean": -0.297, "standard_error": 0.073, "cells": 128, "mean_from_the_stack_with_no_layer": -0.032}, "r2SCAN": {"vacuum_step_hafnia_less_silica_eV": -0.712, "slab_gap_eV": 2.462, "highest_filled_state_shares": {"Si": 0.0, "O": 0.95, "Hf": 0.05, "Dy": 0.0, "W": 0.0}, "lowest_empty_state_shares": {"Si": 0.02, "O": 0.38, "Hf": 0.01, "Dy": 0.01, "W": 0.58}, "threshold_shift_V": -0.448, "largest_force_left_eV_per_angstrom": 1.009, "dopants": {"Dy": {"effective_coordination_number": 5.79, "oxygen_bond_angstrom": 2.288, "share_of_its_oxygens_on_Si": 0.36, "share_of_its_oxygens_on_Hf": 0.45}, "W": {"effective_coordination_number": 4.31, "oxygen_bond_angstrom": 1.818, "share_of_its_oxygens_on_Si": 0.37, "share_of_its_oxygens_on_Hf": 0.32}}, "Si_O_Si_bridges": 42, "oxygens_on_one_Si": 12, "O_O_bonds": 0}, "structure_from_the_learned_potentials": {"cell_angstrom": [10.5, 10.5, 30.0], "elements": "Si Si O O Si O Si O Si Si O O O O O O Si O O Si O O Si O O O O O Si O O O O Si O O Si Si O O Si O Si Si O O Si Si O O O O O O Si O O O O O O O Si O O Si O Si Si O O Si O O O O O O Hf O Hf O O O Hf O O O O O O O Hf O O Hf O O O Hf O Hf Hf Hf Hf O Hf O Hf Hf O Hf O O O O O Hf O O Hf Hf O O Hf Hf O O O O O O O O O Hf Hf O O O Hf O Hf Hf O O O Dy O W O O O O O O O O Dy O Dy W O O W O O Dy O W", "tags": "01010000111000011101111001001111111001100001110001010110001110011110111022211112211121111122122211112122122121122121211221212111121112221121111211111111111111111111111111", "positions_angstrom": [[4.026, 0.804, 6.011], [9.058, 4.933, 13.519], [7.85, 9.579, 5.165], [8.831, 8.132, 11.896], [6.425, 9.243, 5.923], [7.815, 1.216, 8.379], [9.622, 6.257, 5.84], [5.628, 2.714, 8.658], [4.293, 7.843, 10.76], [2.73, 2.66, 10.437], [1.416, 6.156, 11.236], [0.784, 2.546, 5.32], [5.471, 4.987, 5.371], [0.204, 5.222, 5.14], [9.85, 6.064, 7.459], [5.401, 7.538, 9.572], [6.764, 1.849, 9.474], [1.73, 10.242, 9.622], [6.724, 6.075, 7.432], [6.523, 6.487, 9.021], [10.377, 4.674, 9.736], [3.93, 3.738, 10.26], [0.652, 4.738, 11.189], [9.876, 7.841, 5.493], [8.093, 5.905, 5.331], [4.591, 9.137, 11.591], [2.8, 4.302, 5.259], [1.184, 4.244, 7.333], [8.93, 8.065, 10.279], [6.067, 0.772, 10.408], [1.626, 6.343, 8.66], [2.325, 2.114, 8.98], [10.278, 10.311, 13.692], [4.849, 4.059, 8.927], [5.892, 5.102, 9.622], [3.598, 0.368, 7.544], [8.024, 10.09, 8.288], [1.477, 7.216, 10.007], [4.342, 1.47, 14.931], [4.524, 2.376, 5.855], [1.084, 0.961, 5.623], [5.212, 10.276, 5.539], [9.383, 9.387, 5.735], [7.575, 2.76, 12.044], [10.255, 4.667, 12.492], [3.025, 1.289, 11.352], [1.238, 4.073, 5.721], [2.177, 0.593, 8.333], [4.113, 4.438, 7.512], [1.794, 9.495, 12.22], [6.049, 7.687, 5.524], [2.848, 8.018, 10.041], [2.629, 0.649, 5.142], [8.342, 9.461, 9.729], [3.325, 6.477, 13.365], [6.734, 9.429, 7.525], [9.28, 9.691, 7.34], [1.032, 0.646, 7.211], [7.806, 4.28, 12.657], [1.621, 3.471, 11.238], [0.012, 7.934, 9.937], [10.432, 10.447, 5.042], [4.257, 4.004, 5.954], [8.574, 1.647, 12.644], [9.192, 4.177, 14.957], [1.725, 0.196, 11.191], [7.247, 7.819, 15.192], [0.467, 5.274, 8.353], [10.128, 1.239, 12.946], [7.972, 6.88, 9.665], [0.389, 1.07, 11.508], [6.55, 6.152, 5.838], [5.284, 9.732, 24.146], [7.749, 8.313, 22.804], [2.734, 9.856, 24.26], [4.061, 2.725, 19.84], [1.162, 6.364, 20.525], [1.272, 10.113, 20.538], [2.459, 1.247, 19.619], [10.257, 9.884, 24.303], [9.585, 1.309, 23.95], [4.389, 7.051, 14.472], [0.021, 8.214, 22.228], [6.534, 4.306, 19.007], [9.352, 4.647, 23.817], [2.644, 8.188, 19.084], [10.48, 6.588, 18.328], [1.332, 2.747, 20.562], [10.369, 1.199, 22.163], [10.453, 4.645, 22.2], [2.845, 6.514, 24.187], [7.774, 4.461, 22.633], [5.653, 1.486, 20.194], [0.349, 2.972, 24.096], [8.218, 6.339, 24.278], [6.505, 9.918, 22.577], [0.192, 9.108, 17.896], [6.294, 1.191, 18.356], [5.304, 4.872, 22.215], [9.914, 0.326, 17.369], [5.313, 1.257, 22.341], [4.306, 8.462, 20.031], [3.988, 8.196, 23.698], [1.678, 2.968, 22.571], [6.633, 6.65, 18.836], [2.501, 8.223, 22.284], [1.39, 9.919, 22.653], [8.874, 0.421, 19.216], [4.04, 1.009, 23.95], [0.814, 8.199, 19.574], [0.249, 4.057, 17.136], [9.411, 7.988, 23.855], [0.158, 6.399, 24.159], [5.125, 8.291, 21.966], [2.579, 4.761, 22.343], [6.585, 10.122, 20.566], [5.566, 1.7, 24.958], [4.328, 4.654, 18.912], [7.591, 5.9, 17.11], [8.436, 2.919, 24.659], [6.714, 6.288, 22.76], [9.888, 1.78, 20.237], [7.824, 0.829, 23.229], [4.037, 0.041, 20.071], [4.108, 4.896, 23.852], [7.799, 4.241, 20.563], [9.474, 3.726, 19.631], [8.1, 8.011, 18.766], [5.053, 5.964, 17.445], [3.265, 2.973, 24.021], [5.616, 8.494, 18.525], [4.753, 6.388, 19.898], [2.128, 3.186, 15.656], [5.337, 6.725, 24.134], [2.518, 1.105, 22.429], [1.472, 6.423, 22.589], [5.796, 6.455, 15.688], [7.388, 6.23, 20.732], [5.797, 4.252, 24.638], [2.344, 9.762, 14.994], [7.198, 9.873, 18.54], [3.045, 1.214, 17.615], [0.661, 4.942, 19.105], [6.626, 2.766, 23.719], [4.771, 3.37, 17.04], [4.072, 6.599, 11.846], [1.962, 7.312, 13.59], [5.384, 4.679, 12.738], [2.471, 4.657, 18.495], [0.014, 2.917, 15.765], [0.026, 8.246, 15.196], [6.893, 9.549, 13.18], [8.926, 2.24, 16.585], [6.19, 4.704, 14.94], [8.259, 9.831, 16.828], [6.042, 2.559, 12.551], [7.466, 2.328, 20.915], [0.623, 1.22, 16.065], [5.251, 0.421, 12.336], [6.473, 6.798, 12.651], [9.164, 7.605, 16.812], [7.599, 7.923, 13.323], [8.885, 6.474, 13.86], [7.656, 2.856, 10.434], [1.178, 8.981, 14.043], [0.595, 1.424, 18.689], [0.2, 2.428, 13.885], [7.153, 3.723, 16.738], [3.396, 4.879, 13.496], [3.541, 2.281, 16.254]]}, "structure_after_r2SCAN": {"cell_angstrom": [10.5, 10.5, 30.0], "elements": "Si Si O O Si O Si O Si Si O O O O O O Si O O Si O O Si O O O O O Si O O O O Si O O Si Si O O Si O Si Si O O Si Si O O O O O O Si O O O O O O O Si O O Si O Si Si O O Si O O O O O O Hf O Hf O O O Hf O O O O O O O Hf O O Hf O O O Hf O Hf Hf Hf Hf O Hf O Hf Hf O Hf O O O O O Hf O O Hf Hf O O Hf Hf O O O O O O O O O Hf Hf O O O Hf O Hf Hf O O O Dy O W O O O O O O O O Dy O Dy W O O W O O Dy O W", "tags": "01010000111000011101111001001111111001100001110001010110001110011110111022211112211121111122122211112122122121122121211221212111121112221121111211111111111111111111111111", "positions_angstrom": [[4.026, 0.804, 6.011], [9.032, 4.923, 13.502], [7.85, 9.579, 5.165], [8.936, 7.916, 11.864], [6.425, 9.243, 5.923], [7.815, 1.216, 8.379], [9.622, 6.257, 5.84], [5.628, 2.714, 8.658], [4.28, 7.95, 10.725], [2.694, 2.678, 10.434], [1.417, 6.218, 11.216], [0.784, 2.546, 5.32], [5.471, 4.987, 5.371], [0.204, 5.222, 5.14], [9.85, 6.064, 7.459], [5.423, 7.574, 9.591], [6.785, 1.875, 9.451], [1.757, 10.209, 9.587], [6.724, 6.075, 7.432], [6.515, 6.501, 9.017], [10.368, 4.725, 9.757], [3.913, 3.748, 10.255], [0.652, 4.797, 11.206], [9.876, 7.841, 5.493], [8.093, 5.905, 5.331], [4.514, 9.283, 11.506], [2.8, 4.302, 5.259], [1.184, 4.244, 7.333], [8.952, 8.026, 10.241], [6.171, 0.768, 10.387], [1.654, 6.313, 8.642], [2.308, 2.116, 8.977], [10.122, 10.208, 13.422], [4.844, 4.057, 8.923], [5.848, 5.13, 9.638], [3.598, 0.368, 7.544], [8.024, 10.09, 8.288], [1.487, 7.24, 9.948], [5.048, 0.715, 14.707], [4.524, 2.376, 5.855], [1.084, 0.961, 5.623], [5.212, 10.276, 5.539], [9.383, 9.387, 5.735], [7.529, 2.861, 11.922], [10.301, 4.732, 12.547], [2.964, 1.316, 11.345], [1.238, 4.073, 5.721], [2.177, 0.593, 8.333], [4.113, 4.438, 7.512], [1.715, 9.48, 12.113], [6.049, 7.687, 5.524], [2.864, 8.027, 9.945], [2.629, 0.649, 5.142], [8.342, 9.438, 9.733], [3.224, 6.553, 13.355], [6.734, 9.429, 7.525], [9.28, 9.691, 7.34], [1.032, 0.646, 7.211], [7.829, 4.359, 12.536], [1.6, 3.514, 11.224], [0.023, 7.948, 9.83], [10.432, 10.447, 5.042], [4.257, 4.004, 5.954], [8.452, 1.645, 12.489], [9.023, 4.021, 14.86], [1.71, 0.221, 11.123], [7.022, 7.656, 15.003], [0.467, 5.274, 8.353], [9.991, 1.162, 12.723], [7.979, 6.861, 9.622], [0.326, 1.062, 11.332], [6.55, 6.152, 5.838], [5.221, 8.931, 23.958], [7.687, 7.512, 22.616], [2.671, 9.055, 24.071], [4.161, 1.967, 19.537], [1.056, 5.537, 20.35], [1.042, 9.406, 20.354], [2.646, 0.54, 19.243], [10.194, 9.083, 24.114], [9.523, 0.508, 23.761], [4.198, 7.118, 14.538], [-0.048, 7.401, 22.014], [6.827, 3.769, 18.705], [9.29, 3.846, 23.628], [2.592, 7.409, 19.071], [10.491, 5.81, 18.094], [1.483, 1.918, 20.318], [10.335, 0.481, 21.991], [10.356, 3.818, 21.988], [2.782, 5.712, 23.999], [7.711, 3.66, 22.444], [5.674, 0.683, 20.03], [0.286, 2.171, 23.908], [8.156, 5.538, 24.089], [6.442, 9.116, 22.388], [0.247, 8.343, 17.824], [6.21, 0.332, 18.187], [5.198, 4.144, 22.017], [10.092, -0.527, 17.025], [5.25, 0.456, 22.152], [4.358, 7.68, 19.77], [3.926, 7.394, 23.51], [1.616, 2.167, 22.382], [6.815, 5.972, 18.715], [2.439, 7.422, 22.095], [1.327, 9.118, 22.465], [8.951, -0.198, 18.835], [3.978, 0.208, 23.762], [0.717, 7.403, 19.506], [0.486, 3.433, 16.804], [9.348, 7.187, 23.666], [0.096, 5.598, 23.97], [5.047, 7.54, 21.748], [2.516, 3.96, 22.155], [6.633, 9.335, 20.376], [5.503, 0.898, 24.77], [4.467, 3.92, 18.682], [7.562, 5.634, 16.806], [8.373, 2.118, 24.47], [6.652, 5.486, 22.572], [10.191, 0.823, 19.954], [7.762, 0.028, 23.04], [4.008, -0.76, 19.893], [4.045, 4.095, 23.664], [7.989, 3.465, 20.359], [9.646, 2.832, 19.428], [8.275, 7.357, 18.692], [5.153, 5.168, 17.217], [3.202, 2.172, 23.833], [5.699, 7.734, 18.204], [4.907, 5.668, 19.675], [2.753, 2.32, 15.214], [5.274, 5.924, 23.946], [2.456, 0.304, 22.241], [1.409, 5.622, 22.401], [5.608, 6.361, 15.672], [7.526, 5.451, 20.599], [5.734, 3.451, 24.45], [2.424, 9.983, 14.66], [7.291, 9.182, 18.329], [3.272, 0.368, 17.314], [0.73, 4.182, 18.876], [6.563, 1.965, 23.53], [4.979, 2.631, 16.884], [4.011, 6.78, 11.875], [1.808, 7.357, 13.616], [5.265, 4.778, 12.498], [2.598, 4.018, 18.4], [-0.341, 2.455, 15.577], [0.105, 8.641, 15.384], [7.034, 9.483, 13.003], [8.611, 1.927, 16.318], [6.013, 4.779, 14.627], [8.333, 9.12, 16.622], [5.987, 2.676, 12.391], [7.236, 1.732, 20.773], [0.445, 0.864, 15.784], [5.431, 0.419, 12.356], [6.502, 6.782, 12.4], [9.29, 7.006, 16.575], [7.598, 7.829, 13.243], [8.949, 6.451, 14.029], [7.664, 2.96, 10.322], [1.163, 9.084, 13.94], [0.806, 0.575, 18.324], [0.098, 2.292, 13.718], [6.982, 3.574, 16.315], [3.304, 4.962, 13.365], [3.978, 1.391, 15.972]]}, "notes_on_the_results": {"known_limit": "Where our DFT code holds a lanthanide's 4f shell in the core, it uses pslibrary's PAW files with an added f projector. That projector was set by agreement with VASP, so a repeat in VASP isn't wholly independent. "}, "run_times": ["melt and quench of 2 cells with the learned potential PET-MAD, 64 runs (170 atoms): 2,054 to 5,430 s each on 4 vCPUs (AMD EPYC, Intel Xeon).", "r²SCAN relaxation in our DFT code, 128 runs (170 atoms): 115 to 960 s each on 16 vCPUs (AMD EPYC, Intel Xeon).", "HSE06 single point in our DFT code, 4 runs (170 atoms): 704 to 1,156 s each on 16 vCPUs (AMD EPYC, Intel Xeon)."]}